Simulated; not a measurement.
{"material": "amorphous SiO₂/largely crystalline HfO₂ with an oxide layer of 75% Sr and 25% Y", "family": "dipole layers between amorphous silica and largely crystalline hafnia", "design": {"dopant": "Y", "codopant": "Sr", "share": 75}, "added_cations_1e14_per_cm2": {"Sr": 5.44, "Y": 1.81}, "method": "Learned potentials made this structure. NEP89 quenched the two films, and PET-MAD relaxed them, and then, with every mass set to 25 u, melted the middle of the stack at 5000 K, held it at 3200 K for 4.5 ps, cooled it to 1400 K in 9 ps and then to 100 K, and relaxed it. r²SCAN at 500 eV (PAW, Γ point, dipole correction) then relaxed it for up to 12 steps, towards 0.12 eV/Å. Atoms tagged 0 stayed where the potentials put them, and those tagged 2 moved as one body. The undoped stacks' and crystalline oxides' values were calculated beforehand in the DFT code, with the same PAW files. A threshold shift is the vacuum step of a blank, which is the same stack with a layer of HfO₂, less this stack's.", "check_against_measurements": "This method missed its check: for six elements, differences between mean shifts were 0.32 V off, where 0.25 was allowed and predicting no change gives 0.44. That supports a large change's direction, and not its size. The other quantities are unchecked. Measured with Sr alone, in other stacks: the most negative of five caps of unknown dose (Kirsch et al., Applied Physics Letters, 2008), whose shifts were 0.25 to 0.6 V in size (Sivasubramani et al., VLSI Symposium 2007). Measured with Y alone, in other stacks: −0.14 V for 0.1 nm of its oxide, and −0.22 V for 0.7 nm (Zheng et al., IEEE Transactions on Electron Devices, 2022).", "limits": "There is no silicon channel, gate metal or fixed charge, and the layer was put at the interface by hand. The potentials have no explicit long-range electrostatics. PET-MAD's energies favour large dipoles more than r²SCAN's do, so it probably exaggerates differences between layers. The slab's free faces can set its gap. The melt's height is fixed by an assumed volume for each oxide, which the added thickness mostly repeats.", "note": "This is one small glass. Its step scatters from glass to glass by 0.6 to 1.2 V, depending on the layer, so only the mean of many is a prediction. A state's shares are as the DFT code divides it among the atoms, and another division would give other shares.", "zero_of_the_shifts": "The blank only adds HfO₂ to HfO₂, which should shift nothing, yet its vacuum step lies 0.26 ± 0.05 V from that of the stack with no layer, for an unknown cause. So the zero of these shifts is unsure by about that much, and those from the blank were mostly more negative than the measured ones.", "threshold_shift_of_all_cells_V": {"mean": -1.021, "standard_error": 0.069, "cells": 126, "mean_from_the_stack_with_no_layer": -0.76}, "r2SCAN": {"vacuum_step_hafnia_less_silica_eV": -1.503, "slab_gap_eV": 3.897, "highest_filled_state_shares": {"O": 0.95, "Si": 0.02, "Hf": 0.02, "Sr": 0.01, "Y": 0.0}, "lowest_empty_state_shares": {"O": 0.42, "Si": 0.0, "Hf": 0.53, "Sr": 0.05, "Y": 0.0}, "threshold_shift_V": -0.157, "largest_force_left_eV_per_angstrom": 0.074, "dopants": {"Sr": {"effective_coordination_number": 5.93, "oxygen_bond_angstrom": 2.561, "share_of_its_oxygens_on_Si": 0.56, "share_of_its_oxygens_on_Hf": 0.47}, "Y": {"effective_coordination_number": 5.46, "oxygen_bond_angstrom": 2.298, "share_of_its_oxygens_on_Si": 0.64, "share_of_its_oxygens_on_Hf": 0.36}}, "Si_O_Si_bridges": 42, "oxygens_on_one_Si": 12, "O_O_bonds": 0}, "structure_from_the_learned_potentials": {"cell_angstrom": [10.5, 10.5, 29.0], "elements": "O O O O O O Si O O O O Si O Si O O O O O O Si Si O O O Si O O Si Si O O Si O O O Si Si O O O Si O Si O Si O O O O O Si Si Si O O Si Si O Si O Si O Si O O O Si O O O Si O Hf Hf O O Hf O Hf Hf O O Hf O O Hf O O O O O Hf Hf Hf O O O O O O Hf O Hf O O O Hf O Hf O Hf Hf Hf O O Hf O O O O O O Hf O O O O O O O O Hf O O O Hf Hf O O Hf Hf O O O O O Sr Sr Y Sr Sr Y O O O O Sr O Sr O", "tags": "01110010100100101010101110010100001011001011010001100111001001001101110112221122112222222111111122212222122211122111112121111222112112212122211111111111111111111", "positions_angstrom": [[5.513, 0.102, 5.593], [9.866, 0.475, 9.828], [2.056, 0.393, 13.481], [8.58, 1.489, 14.262], [1.048, 9.253, 6.356], [4.401, 6.578, 8.481], [4.334, 3.847, 9.748], [0.268, 1.223, 5.551], [4.997, 3.139, 11.081], [9.171, 1.807, 7.538], [7.974, 6.078, 5.423], [5.345, 3.466, 12.696], [6.774, 4.021, 6.402], [9.333, 6.546, 8.165], [8.246, 1.067, 11.628], [2.059, 8.61, 8.67], [6.456, 9.092, 12.265], [5.366, 3.629, 8.483], [9.181, 6.603, 9.76], [2.837, 3.448, 9.043], [5.245, 7.616, 9.357], [8.251, 4.642, 6.202], [6.508, 7.027, 10.181], [8.199, 6.958, 12.173], [4.158, 8.662, 14.279], [6.03, 10.327, 8.607], [4.247, 4.987, 6.439], [6.118, 0.205, 10.178], [10.263, 1.562, 8.69], [2.458, 8.309, 10.194], [8.074, 7.434, 7.61], [4.642, 2.486, 6.184], [9.298, 1.867, 5.918], [9.106, 3.44, 5.48], [9.752, 9.583, 12.394], [2.879, 0.58, 6.092], [5.737, 10.424, 11.764], [2.541, 5.594, 11.347], [4.71, 0.629, 8.066], [7.489, 8.835, 5.496], [5.946, 9.559, 16.117], [4.408, 0.924, 6.476], [1.817, 6.877, 10.608], [2.525, 0.367, 11.947], [7.22, 0.104, 7.553], [5.323, 8.221, 15.315], [5.75, 8.758, 8.37], [9.016, 5.047, 7.591], [2.831, 7.26, 6.536], [2.078, 1.639, 11.007], [1.974, 9.436, 11.251], [1.318, 0.357, 6.472], [1.547, 7.996, 7.262], [1.712, 3.007, 10.194], [3.941, 5.273, 10.52], [4.204, 2.797, 13.635], [7.268, 7.373, 6.177], [4.265, 6.544, 6.859], [6.156, 0.912, 13.03], [5.257, 3.793, 6.871], [1.049, 0.831, 8.009], [7.633, 1.667, 13.015], [5.643, 7.14, 6.217], [7.098, 10.354, 5.941], [4.722, 7.389, 16.555], [4.108, 8.2, 10.394], [0.276, 7.023, 7.545], [9.106, 10.272, 11.08], [2.88, 6.093, 12.817], [0.289, 2.897, 9.438], [8.124, 0.929, 5.279], [8.083, 7.435, 10.648], [2.238, 3.188, 16.015], [0.34, 1.927, 23.29], [0.341, 7.182, 23.288], [5.593, 3.08, 23.711], [0.588, 10.019, 18.039], [5.599, 3.626, 18.082], [9.094, 8.331, 23.713], [9.092, 9.767, 22.184], [0.281, 0.892, 19.477], [2.088, 1.965, 19.549], [2.086, 8.329, 23.714], [7.34, 7.183, 23.293], [7.34, 0.678, 21.703], [3.84, 0.677, 21.701], [2.091, 4.516, 22.191], [5.591, 8.331, 23.721], [9.091, 5.889, 23.662], [5.572, 5.081, 19.906], [3.612, 10.062, 17.927], [9.21, 7.227, 19.627], [5.352, 8.803, 17.992], [2.101, 8.75, 18.581], [7.366, 1.172, 19.677], [8.94, 10.194, 19.864], [7.344, 3.404, 21.897], [3.841, 5.929, 21.706], [0.344, 5.92, 21.709], [6.923, 7.72, 18.52], [0.342, 3.394, 21.899], [3.84, 7.18, 23.292], [5.588, 0.64, 23.658], [2.09, 9.764, 22.183], [4.019, 2.249, 17.894], [0.341, 8.644, 21.89], [2.093, 5.887, 23.663], [5.592, 4.52, 22.187], [6.542, 7.406, 14.604], [3.92, 0.973, 19.473], [9.151, 2.195, 19.785], [5.59, 9.768, 22.189], [9.094, 4.518, 22.19], [7.507, 6.134, 19.573], [1.93, 7.26, 19.995], [9.121, 4.731, 19.989], [2.139, 3.341, 18.014], [4.02, 7.757, 18.997], [2.089, 3.076, 23.719], [7.376, 2.281, 17.927], [3.841, 3.402, 21.902], [7.002, 3.188, 12.886], [2.05, 4.676, 20.066], [3.64, 5.941, 19.65], [9.616, 7.426, 15.252], [9.09, 0.637, 23.657], [3.842, 8.651, 21.904], [0.34, 0.67, 21.705], [7.454, 4.881, 17.994], [1.83, 6.025, 15.269], [7.34, 5.93, 21.709], [5.596, 2.226, 19.86], [0.19, 5.99, 16.213], [9.091, 3.079, 23.716], [5.589, 5.889, 23.661], [0.698, 7.324, 17.744], [7.341, 1.934, 23.286], [0.353, 6.11, 19.595], [7.34, 8.651, 21.902], [2.089, 0.635, 23.655], [3.84, 1.93, 23.287], [9.114, 3.536, 18.182], [2.115, 10.015, 20.119], [5.463, 3.97, 16.149], [1.636, 4.241, 11.268], [5.356, 4.955, 13.344], [9.489, 4.292, 16.025], [0.205, 2.103, 15.166], [7.31, 4.952, 14.994], [8.299, 8.469, 13.655], [9.081, 8.734, 17.796], [5.226, 7.073, 12.459], [3.633, 4.605, 15.012], [5.75, 10.15, 19.647], [0.195, 2.21, 17.759], [8.334, 9.012, 10.325], [0.454, 4.784, 18.03], [4.214, 0.765, 14.891], [4.13, 0.12, 11.862], [1.785, 8.111, 13.756], [3.673, 4.789, 18.009]]}, "structure_after_r2SCAN": {"cell_angstrom": [10.5, 10.5, 29.0], "elements": "O O O O O O Si O O O O Si O Si O O O O O O Si Si O O O Si O O Si Si O O Si O O O Si Si O O O Si O Si O Si O O O O O Si Si Si O O Si Si O Si O Si O Si O O O Si O O O Si O Hf Hf O O Hf O Hf Hf O O Hf O O Hf O O O O O Hf Hf Hf O O O O O O Hf O Hf O O O Hf O Hf O Hf Hf Hf O O Hf O O O O O O Hf O O O O O O O O Hf O O O Hf Hf O O Hf Hf O O O O O Sr Sr Y Sr Sr Y O O O O Sr O Sr O", "tags": "01110010100100101010101110010100001011001011010001100111001001001101110112221122112222222111111122212222122211122111112121111222112112212122211111111111111111111", "positions_angstrom": [[5.513, 0.102, 5.593], [9.837, 0.531, 9.859], [1.913, 0.456, 13.372], [8.28, 0.879, 14.31], [1.048, 9.253, 6.356], [4.401, 6.578, 8.481], [4.342, 3.81, 9.742], [0.268, 1.223, 5.551], [5.069, 3.089, 11.022], [9.171, 1.807, 7.538], [7.974, 6.078, 5.423], [5.325, 3.392, 12.652], [6.774, 4.021, 6.402], [9.333, 6.546, 8.165], [8.187, 1.0, 11.693], [2.059, 8.61, 8.67], [6.316, 9.094, 12.128], [5.366, 3.629, 8.483], [9.185, 6.61, 9.763], [2.837, 3.448, 9.043], [5.244, 7.619, 9.343], [8.251, 4.642, 6.202], [6.512, 7.002, 10.129], [8.121, 7.025, 12.17], [3.93, 8.765, 13.918], [6.03, 10.327, 8.607], [4.247, 4.987, 6.439], [6.127, 0.255, 10.145], [10.263, 1.562, 8.69], [2.456, 8.323, 10.182], [8.074, 7.434, 7.61], [4.642, 2.486, 6.184], [9.298, 1.867, 5.918], [9.106, 3.44, 5.48], [9.769, 9.541, 12.347], [2.879, 0.58, 6.092], [5.569, 10.417, 11.659], [2.537, 5.575, 11.307], [4.71, 0.629, 8.066], [7.489, 8.835, 5.496], [5.631, 9.675, 15.864], [4.408, 0.924, 6.476], [1.825, 6.897, 10.634], [2.414, 0.409, 11.851], [7.22, 0.104, 7.553], [5.019, 8.359, 15.023], [5.75, 8.758, 8.37], [9.016, 5.047, 7.591], [2.831, 7.26, 6.536], [1.933, 1.673, 10.941], [1.888, 9.45, 11.189], [1.318, 0.357, 6.472], [1.547, 7.996, 7.262], [1.66, 3.047, 10.133], [3.934, 5.236, 10.502], [4.042, 2.83, 13.462], [7.268, 7.373, 6.177], [4.265, 6.544, 6.859], [5.918, 0.875, 12.948], [5.257, 3.793, 6.871], [1.049, 0.831, 8.009], [7.448, 1.455, 13.078], [5.643, 7.14, 6.217], [7.098, 10.354, 5.941], [4.323, 7.52, 16.217], [4.098, 8.212, 10.37], [0.276, 7.023, 7.545], [9.085, 10.261, 11.071], [2.888, 6.03, 12.784], [0.254, 2.95, 9.354], [8.124, 0.929, 5.279], [8.066, 7.443, 10.632], [1.966, 3.164, 15.645], [0.02, 1.961, 22.873], [0.02, 7.216, 22.871], [5.272, 3.114, 23.295], [0.301, 10.034, 17.606], [5.316, 3.648, 17.737], [8.774, 8.365, 23.296], [8.771, 9.8, 21.768], [-0.015, 0.894, 19.057], [1.785, 1.992, 19.155], [1.765, 8.363, 23.298], [7.02, 7.217, 22.876], [7.019, 0.711, 21.287], [3.519, 0.711, 21.285], [1.77, 4.55, 21.775], [5.27, 8.365, 23.304], [8.77, 5.923, 23.245], [5.262, 5.093, 19.478], [3.297, 10.115, 17.548], [8.905, 7.248, 19.199], [5.049, 8.855, 17.686], [1.807, 8.756, 18.193], [7.082, 1.191, 19.282], [8.631, 10.214, 19.447], [7.023, 3.438, 21.48], [3.52, 5.962, 21.29], [0.023, 5.954, 21.292], [6.606, 7.741, 18.14], [0.022, 3.428, 21.482], [3.519, 7.213, 22.876], [5.267, 0.673, 23.242], [1.769, 9.798, 21.766], [3.731, 2.273, 17.504], [0.02, 8.678, 21.473], [1.773, 5.921, 23.246], [5.272, 4.554, 21.77], [6.304, 7.529, 14.46], [3.605, 1.002, 19.097], [8.85, 2.208, 19.383], [5.27, 9.802, 21.772], [8.774, 4.552, 21.774], [7.213, 6.16, 19.167], [1.627, 7.29, 19.62], [8.809, 4.754, 19.585], [1.838, 3.365, 17.63], [3.719, 7.802, 18.669], [1.768, 3.11, 23.303], [7.059, 2.337, 17.549], [3.52, 3.436, 21.485], [6.955, 3.029, 13.05], [1.746, 4.704, 19.657], [3.327, 5.968, 19.232], [9.217, 7.417, 15.115], [8.769, 0.671, 23.24], [3.521, 8.685, 21.487], [0.019, 0.704, 21.288], [7.189, 4.94, 17.564], [1.487, 6.039, 14.921], [7.019, 5.964, 21.292], [5.294, 2.234, 19.474], [-0.117, 5.966, 15.883], [8.77, 3.113, 23.3], [5.268, 5.923, 23.244], [0.437, 7.324, 17.374], [7.02, 1.967, 22.869], [0.051, 6.141, 19.203], [7.019, 8.685, 21.485], [1.769, 0.668, 23.238], [3.519, 1.963, 22.871], [8.818, 3.548, 17.778], [1.773, 10.046, 19.707], [5.193, 3.988, 15.839], [1.566, 4.282, 11.198], [5.363, 4.914, 13.174], [9.224, 4.22, 15.674], [-0.037, 2.013, 14.847], [7.087, 5.15, 14.873], [8.085, 8.651, 13.592], [8.78, 8.744, 17.365], [5.189, 7.021, 12.335], [3.378, 4.663, 14.726], [5.405, 10.164, 19.334], [-0.092, 2.217, 17.374], [8.317, 9.021, 10.289], [0.152, 4.787, 17.659], [3.889, 0.97, 14.954], [3.989, 0.201, 11.595], [1.569, 8.158, 13.48], [3.327, 4.844, 17.569]]}, "run_times": ["melt and quench of 2 cells with the learned potential PET-MAD, 64 runs (161 atoms): 2,506 to 7,075 s each on 4 vCPUs (AMD EPYC, Intel Xeon).", "r²SCAN relaxation, 128 runs (161 atoms): 135 to 1,122 s each on 16 vCPUs (AMD EPYC, Intel Xeon).", "HSE06 single point, 4 runs (161 atoms): 545 to 1,214 s each on 16 vCPUs (AMD EPYC, Intel Xeon)."]}